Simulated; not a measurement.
{"formula": "La4Y5", "space_group": "I4/mmm", "property": "a calculation that gave no result", "of": {"calculation": "a calculation of field gradients", "settings": {"element": "La", "spin_orbit": false}}, "method": {"name": "a calculation of field gradients, for the crystal as relaxed in r²SCAN", "program": "dft"}, "notes": ["The remaining notes are on the crystal's structure and ground state.", "r²SCAN can give a metal moments that are too large, or that the real one lacks, and can choose the wrong order."], "caution": "The crystal's structure or ground state is in some doubt; see the notes after the results.", "structure": {"cell": {"a": 11.035, "c": 5.288}, "sites": [["La", "8i", 0.3338, 0, 0], ["Y", "2a", 0, 0, 0], ["Y", "8h", 0.3326, 0.3326, 0]], "relaxed_in": "r²SCAN", "starting_structure": "a calculated one from the Alexandria database"}, "ground_state": {"method": "r²SCAN", "program": "dft", "energy_above_hull_meV_per_atom": 39, "magnetic_order": "ferromagnetic"}, "notes_on_the_results": {"notes": ["The electrons settled in another state when they were calculated again.", "The remaining notes are on the crystal's structure and ground state.", "In its magnetic order, a distortion strains the crystal by up to 1.3% and shifts atoms by up to 0.02 Å, which is averaged out in the structure that is given."]}, "run_times": {"this_calculation": ["r²SCAN single point with electric field gradients, 3 runs (9 atoms, spin-polarised): from 87 s (648 k-points) to 5.9 min (1,280 k-points) on 16 vCPUs, summing to 8.9 min."]}}